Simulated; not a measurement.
{"formula": "Rb2PaU2Se6", "space_group": "C2/m", "property": "Bader charges", "method": {"name": "r²SCAN+rVV10, with Bader's analysis of the density", "program": "our DFT code", "known_error": "In our tests on over 100 crystals, our DFT code's and VASP's mean charges of an element differed by 0.01 e in the median, and by about 0.3 e at most, in perchlorates, where our DFT code's match a calculation with all the electrons."}, "notes": ["A Bader charge is not an oxidation state: in a salt it's usually smaller, and in an alloy it also counts how the atoms share the space.", "Our own script averages the atoms' charges, and gives any maximum of the density on a bond between two like atoms of a non-metal or metalloid to those atoms.", "The values leave out spin–orbit coupling.", "The remaining notes are on the crystal's structure and ground state.", "Few compounds of Pa have been made, so a missing competing phase is likelier than usual.", "A partly filled 5f shell has several states in r²SCAN, and a calculation can end in one that is up to 0.1 eV per atom above the lowest, with another gap and another ranking of the magnetic orders.", "The ground state's moments on protactinium and uranium are the spins alone, without the orbital moments that spin–orbit coupling brings. The real moments on protactinium and uranium, and their order, may be quite different, or they may vanish.", "r²SCAN puts the filled 5f levels of protactinium and uranium too high and the empty ones too low, so the real gap may be much wider than r²SCAN's.", "The ground state's two gaps alone don't show whether spin–orbit coupling has inverted the bands.", "With spin–orbit coupling a gap in r²SCAN+rVV10 is usually too narrow, unless the bands are inverted, so it needn't be nearer the real one than the gap without.", "r²SCAN+rVV10 can choose the wrong magnetic order, or give one to a crystal that really has none."], "caution": "The crystal's structure or ground state is in some doubt; see the notes after the results.", "values": {"mean_charges_e": {"Rb": 0.81, "Pa": 2.05, "U": 1.86, "Se": -1.23}, "mean_basin_volumes_Å3": {"Rb": 29.5, "Pa": 21.8, "U": 22.5, "Se": 38.8}}, "structure": {"cell": {"a": 7.336, "b": 12.661, "c": 8.455, "beta": 106.87}, "sites": [["Rb", "4g", 0, 0.1683, 0], ["Pa", "2c", 0, 0, 0.5], ["U", "4h", 0, 0.334, 0.5], ["Se", "4i", 0.2593, 0, 0.301], ["Se", "8j", 0.2301, 0.1637, 0.6986]], "relaxed_in": "r²SCAN+rVV10", "starting_structure": "a calculated one from the Alexandria database"}, "ground_state": {"method": "r²SCAN+rVV10", "program": "our DFT code", "energy_above_hull_meV_per_atom": 17, "magnetic_order": "ferromagnetic", "kind_of_order_is_decided_in_this_method": false}, "notes_on_the_results": {"notes": ["The basins leave out 4% of the cell, where the density is under 0.001 electrons per bohr³.", "The remaining notes are on the crystal's structure and ground state.", "The magnetic order is undecided, since the lowest states are too close to rank with confidence.", "The gap depends on the order: in r²SCAN+rVV10 and on the same k-points, another state, with opposed spins and no net moment, has a gap that is 0.07 eV wider."]}, "run_times": {"this_property": ["Our DFT code, r²SCAN+rVV10 single point with Bader charges (11 atoms, 100 k-points, spin-polarised): 1.7 min on 16 vCPUs (Intel Xeon)."]}}